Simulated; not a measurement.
{"formula": "Nb4AuSiC2", "space_group": "P-6m2", "property": "relaxed structure and formation energy", "method": {"name": "r²SCAN", "program": "dft", "known_error": "On alloys and other crystals with few anions or none in our tests, it missed measured formation enthalpies by 0.05 eV per atom and volumes by 1.5% on average. Its competing phases and elements may have used any of our builds. Put on one zero, their energies agreed within 0.13 meV per atom in nine of ten, but about one magnetic run in fifty ended in another state."}, "notes": ["A learned potential took the relaxation's first steps, and DFT finished it. No distortion of lower symmetry was looked for, except any that an order of spins or orbitals brings, so the crystal may be unstable against one.", "The values with spin–orbit coupling rest on a further run, with no atom moved. All the others leave it out.", "The hull is built from a list of measured and predicted phases of these elements, in the same method. Most of those were relaxed by a learned potential and then loosely by DFT, which in a few left the potential's cell as it was.", "In our tests the cohesive energies of 22 transition metals missed by 0.4 eV per atom on average, and a compound carries its elements' errors in proportion.", "The states at the Fermi level are averaged over about 0.1 eV.", "A label such as Nb1 counts that element's sites, in the structure's order.", "Our list of phases has no other structure of this formula, so none was compared."], "structure": {"cell": {"a": 3.22, "c": 12.917}, "sites": [["Nb", "2g", 0, 0, 0.3536], ["Nb", "2h", "1/3", "2/3", 0.172], ["Au", "1a", 0, 0, 0], ["Si", "1d", "1/3", "2/3", 0.5], ["C", "2i", "2/3", "1/3", 0.2596]], "relaxed_in": "r²SCAN", "before_relaxation": {"source": "a calculated one from the Open Quantum Materials Database", "space_group": "P-6m2", "cell": {"a": 3.211, "c": 13.179}, "sites": [["Nb", "2g", 0, 0, 0.3531], ["Nb", "2h", "1/3", "2/3", 0.1721], ["Au", "1a", 0, 0, 0], ["Si", "1d", "1/3", "2/3", 0.5], ["C", "2i", "2/3", "1/3", 0.2599]]}}, "values": {"formation_energy_eV_per_atom": -0.528, "energy_above_hull_meV_per_atom": 100, "cohesive_energy_eV_per_atom": 6.66, "band_gap_eV": 0.0, "states_at_fermi_level_per_eV_per_atom": 0.48, "unenhanced_sommerfeld_coefficient_mJ_per_K2_per_mol_of_atoms": 1.13, "density_g_per_cm3": 8.88, "volume_Å3_per_atom": 14.5, "magnetic_order": "none", "formation_energy_with_spin_orbit_eV_per_atom": -0.534, "band_gap_with_spin_orbit_eV": 0.0, "states_at_fermi_level_with_spin_orbit_per_eV_per_atom": 0.46, "dimensions_of_bonding": 3, "is_polar": false, "nearest_neighbours_Å": {"Nb–C": 2.18, "Nb–Si": 2.65, "Nb–Au": 2.9}, "neighbours": {"Nb1": "3 C at 2.22 Å, 3 Si at 2.65 Å and 9 Nb (3 at 2.99 and 6 at 3.22 Å)", "Nb2": "3 C at 2.18 Å, 3 Au at 2.90 Å and 9 Nb (3 at 2.99 and 6 at 3.22 Å)", "Au": "6 Nb at 2.90 Å and 6 Au at 3.22 Å [anticuboctahedron]", "Si": "6 Nb at 2.65 Å [trigonal prism]", "C": "6 Nb (3 at 2.18 and 3 at 2.22 Å) [CNb₆ octahedron, angles 86 to 95°]"}, "shortest_distances_of_other_pairs_Å": {"Si–Si": 3.22}, "lowest_mixture_of_other_formulas": [{"formula": "Nb6C5", "space_group": "P3_112", "share_of_atoms": 0.535, "formation_energy_eV_per_atom": -0.702, "structure_is_by_analogy": true}, {"formula": "Nb5Si3", "space_group": "I4/mcm", "share_of_atoms": 0.222, "formation_energy_eV_per_atom": -0.738, "structure_is_from": "the Materials Project"}, {"formula": "Au", "share_of_atoms": 0.125}, {"formula": "Nb10Si6C", "space_group": "P-31m", "share_of_atoms": 0.118, "formation_energy_eV_per_atom": -0.747, "structure_is_by_analogy": true}], "energy_above_that_mixture_meV_per_atom": 100}, "notes_on_the_results": {"notes": ["Through its 3 C, each Nb shares edges with 3 Nb, and corners with 9 Nb (Nb–C–Nb 93 to 178°). That count leaves out Au and Si.", "The formation energy is relative to bcc Nb, fcc Au, diamond Si and graphite.", "No lower state came from starting with parallel or opposed spins."]}, "run_times": {"relaxation_and_ground_state": ["The learned potential PET-MAD, first guess at the structure, which DFT may not use (8 atoms): 11 s on 4 vCPUs (Intel Xeon).", "r²SCAN single point, 10 runs: from 7 s (8 atoms, 363 k-points, light settings) to 27 s (16 atoms, 242 k-points, spin-polarised, light settings) on 4 vCPUs (AMD EPYC), summing to 2.0 min.", "r²SCAN single point, 2 runs (16 atoms, 288 k-points, spin-polarised, light settings): 16 to 18 s each on 16 vCPUs (AMD EPYC).", "r²SCAN relaxation (8 atoms, 432 k-points, 5 steps): 11 s on 4 vCPUs (AMD EPYC).", "r²SCAN single point with band energies (8 atoms, 432 k-points, bands at 150 k-points): 19 s on 4 vCPUs (AMD EPYC).", "r²SCAN single point with density of states (8 atoms, 243 k-points, 1,944-point k-mesh for the density of states): 12 s on 4 vCPUs (AMD EPYC).", "r²SCAN+SOC single point with density of states (8 atoms, 243 k-points, 1,944-point k-mesh for the density of states): 12 s on 16 vCPUs (AMD EPYC).", "Together these used 24 vCPU-minutes."]}}